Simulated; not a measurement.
{"formula": "Sc4RuIr", "space_group": "P4/mmm", "property": "relaxed structure and formation energy", "method": {"name": "r²SCAN", "program": "dft", "known_error": "On alloys and other crystals with few anions or none in our tests, it missed measured formation enthalpies by 0.05 eV per atom and volumes by 1.5% on average. Its competing phases and elements may have used any of our builds. Put on one zero, their energies agreed within 0.13 meV per atom in nine of ten, but about one magnetic run in fifty ended in another state."}, "notes": ["A learned potential took the relaxation's first steps, and DFT finished it. No distortion of lower symmetry was looked for, except any that an order of spins or orbitals brings, so the crystal may be unstable against one.", "The values with spin–orbit coupling rest on a further run, with no atom moved and the spins started along c. All the others leave it out.", "The hull is built from a list of measured and predicted phases of these elements, in the same method. Most of those were relaxed by a learned potential and then loosely by DFT, which in a few left the potential's cell as it was.", "In our tests the cohesive energies of 22 transition metals missed by 0.4 eV per atom on average, and a compound carries its elements' errors in proportion.", "The states at the Fermi level are averaged over about 0.1 eV.", "A label such as Sc1 counts that element's sites, in the structure's order.", "The formation energy is relative to hcp Sc (ferromagnetic in r²SCAN, unlike the real metal; the moments lower that metal by about 40 meV per Sc atom), hcp Ru and fcc Ir.", "Our list of phases has no other structure of this formula, so none was compared."], "caution": "Some of these results are doubtful; see the notes after them.", "structure": {"cell": {"a": 3.191, "c": 11.944}, "sites": [["Sc", "2g", 0, 0, 0.366], ["Sc", "2h", 0.5, 0.5, 0.1283], ["Ru", "1a", 0, 0, 0], ["Ir", "1d", 0.5, 0.5, 0.5]], "relaxed_in": "r²SCAN", "before_relaxation": {"source": "a calculated one from the Alexandria database", "space_group": "P4/mmm", "cell": {"a": 3.2, "c": 11.855}, "sites": [["Sc", "2g", 0, 0, 0.3635], ["Sc", "2h", 0.5, 0.5, 0.1302], ["Ru", "1a", 0, 0, 0], ["Ir", "1d", 0.5, 0.5, 0.5]]}}, "values": {"formation_energy_eV_per_atom": -0.61, "energy_above_hull_meV_per_atom": 80, "cohesive_energy_eV_per_atom": 5.53, "band_gap_eV": 0.0, "states_at_fermi_level_per_eV_per_atom": 0.64, "unenhanced_sommerfeld_coefficient_mJ_per_K2_per_mol_of_atoms": 1.5, "density_g_per_cm3": 6.46, "volume_Å3_per_atom": 20.27, "magnetic_order": "ferromagnetic", "kind_of_order_is_decided_in_this_method": false, "net_moment_μB_per_formula_unit": 0.14, "formation_energy_with_spin_orbit_eV_per_atom": -0.602, "band_gap_with_spin_orbit_eV": 0.0, "states_at_fermi_level_with_spin_orbit_per_eV_per_atom": 0.64, "dimensions_of_bonding": 3, "is_polar": false, "nearest_neighbours_Å": {"Sc–Ru": 2.73, "Sc–Ir": 2.77}, "neighbours": {"Sc1": "4 Ir at 2.77 Å and 9 Sc (4 at 3.19, 1 at 3.20 and 4 at 3.63 Å)", "Sc2": "4 Ru at 2.73 Å and 9 Sc (1 at 3.06, 4 at 3.19 and 4 at 3.63 Å)", "Ru": "8 Sc at 2.73 Å and 4 Ru at 3.19 Å", "Ir": "8 Sc at 2.77 Å and 4 Ir at 3.19 Å"}, "lowest_mixture_of_other_formulas": [{"formula": "Sc11Ir4", "space_group": "Fm-3m", "share_of_atoms": 0.547, "formation_energy_eV_per_atom": -0.746, "structure_is_from": "the Materials Project"}, {"formula": "Sc3Ru2", "space_group": "I4/mmm", "share_of_atoms": 0.391, "formation_energy_eV_per_atom": -0.564, "structure_is_by_analogy": true}, {"formula": "Sc3RuIr2", "space_group": "P-3m1", "share_of_atoms": 0.062, "formation_energy_eV_per_atom": -0.985, "structure_is_from": "Alexandria"}], "energy_above_that_mixture_meV_per_atom": 80}, "notes_on_the_results": {"notes": ["Its moments are too faint for the states to be ranked, so the kind of order isn't decided.", "DFT often gives a metal weak moments that the real one lacks, so this one's may not be real."]}, "run_times": {"relaxation_and_ground_state": ["The learned potential PET-MAD, first guess at the structure, which DFT may not use (6 atoms): 9 s on 4 vCPUs (Intel Xeon).", "r²SCAN single point, 10 runs: from 7 s (6 atoms, 256 k-points, light settings) to 26 s (12 atoms, 128 k-points, spin-polarised, light settings) on 4 vCPUs (AMD EPYC), summing to 3.0 min.", "r²SCAN relaxation, 3 runs (6 atoms, spin-polarised): from 8 s (288 k-points, 2 steps) to 29 s (324 k-points, 11 steps) on 16 vCPUs (AMD EPYC), summing to 62 s.", "r²SCAN single point with band energies (6 atoms, 726 k-points, bands at 198 k-points, spin-polarised): 12 s on 16 vCPUs (AMD EPYC).", "r²SCAN single point with density of states, 2 runs (6 atoms, 243 k-points, 1,944-point k-mesh for the density of states, spin-polarised): 11 to 12 s each on 16 vCPUs (AMD EPYC).", "r²SCAN+SOC single point with density of states (6 atoms, 243 k-points, 1,944-point k-mesh for the density of states): 32 s on 16 vCPUs (AMD EPYC).", "Together these used 47 vCPU-minutes."]}}